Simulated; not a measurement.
{"formula": "CoPd2", "space_group": "I4/mmm", "property": "magnetocrystalline anisotropy and orbital moments", "method": {"name": "r²SCAN with spin–orbit coupling, in the projected form, by second variation, summed by tetrahedra", "program": "dft", "known_error": "On 20 ferromagnetic metals in our tests, given their measured structures and orders, it had the measured easy direction for 16 and the anisotropy constant within a factor of two for 10, but another order can reverse its sign. r²SCAN has no unique form for spins that can tilt. On 60 random magnets with small cells, in the DFT code but with smearing, older PAW data and coarser k-meshes, the spin–orbit part in its multicollinear form, which we trust less, differed from the projected form's by a median of 21%, and had the other sign for 6. In the projected form, second variation came within 10% of self-consistent runs for 56 of the 58 of those that had both."}, "notes": ["The anisotropy field is 2K/M, the magnetic hardness is √(K/μ₀M²), and the bound on the energy product is for a coercivity as large as that field.", "The anisotropy is for 0 K, and includes the dipolar energy. We haven't tested the orbital moments against measurements.", "The remaining notes are on the crystal's structure and ground state.", "r²SCAN can give a metal moments that are too large, or that the real one lacks, and can choose the wrong order."], "values": {"anisotropy_constant_MJ_per_m3": 2.15, "anisotropy_energy_meV_per_magnetic_atom": 0.56, "easy_axis": "c", "direction_is_clear_of_the_k_point_error": true, "anisotropy_field_T": 7.0, "magnetic_hardness_parameter": 2.12, "bound_on_the_energy_product_kJ_per_m3": 120, "spin_magnetisation_T": 0.78, "orbital_moments_μB": {"spins along c": {"Co": 0.112, "Pd": 0.03}, "spins along a": {"Co": 0.083, "Pd": 0.026}}}, "structure": {"cell": {"a": 2.705, "c": 11.303}, "sites": [["Co", "2a", 0, 0, 0], ["Pd", "4e", 0, 0, 0.3421]], "relaxed_in": "r²SCAN", "starting_structure": "a calculated one from the Alexandria database"}, "ground_state": {"method": "r²SCAN", "program": "dft", "energy_above_hull_meV_per_atom": 0, "magnetic_order": "ferromagnetic"}, "notes_on_the_results": {"notes": ["Spin–orbit coupling is added to the collinear state by second variation. In r²SCAN the spin moments within atomic spheres are Co 2.26, Pd 0.31 μB. The magnetic atoms are taken to be those of Co.", "The easy axis is c. Spins at right angles to it, along a, cost 0.56 meV per magnetic atom more, so K = 2.15 MJ/m³, to within about 0.09 from the k-points and how they are summed.", "In meV per magnetic atom, the energy along a less that along c is made of +0.54 from spin–orbit coupling in second variation with smearing, +0.05 from removing the smearing and −0.04 from the dipolar fields between the atoms (without a sample's shape). Half the change in each element's spin–orbit energy is Co +0.29, Pd +0.24. That splits what two elements cause together equally between them, and would add up to the first part if second order were exact.", "Orbital moments are means over a site's atoms, projected on orthogonalised (Löwdin) atomic orbitals, in second variation, and positive where parallel to the atom's spin.", "The dipolar part is summed over the spin density of the run without spin–orbit coupling. It leaves out each atom's field on itself, taking an atom to be all the points that lie nearest to it.", "In its projected form, r²SCAN sees the spin density only along the direction that is being tested, so a tilt of the spins away from that direction has no exchange field.", "The finest k-mesh has 30,375 points. The directions' energies are summed on it by tetrahedra, which have no smearing but converge more slowly with the k-mesh. The density, the spin and orbital moments and the elements' shares have a Gaussian smearing of 0.1 eV. The PAW data and the cutoff, of 561 eV, are the defaults of the DFT code."]}, "run_times": {"this_property": ["r²SCAN single point (3 atoms, 1,125 k-points, spin-polarised): 15 s on 4 vCPUs (Intel Xeon).", "NumPy and SciPy, dipolar sum over the spin density: 1 s on 4 vCPUs (Intel Xeon).", "r²SCAN single point with force-theorem magnetic anisotropy, continued from the converged state, 2 runs (3 atoms, 1,125 k-points, spin-polarised): 90 s (9,000-point k-mesh for the non-self-consistent bands) and 2.9 min (30,375-point k-mesh for the non-self-consistent bands) on 4 vCPUs (Intel Xeon).", "Together these used 19 vCPU-minutes."]}}